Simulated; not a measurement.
{"formula": "Rh2O3", "space_group": "Pbcn", "property": "doping limits", "method": {"name": "r²SCAN supercells of the charged native defects, at one k-point, corrected for their size, and set against HSE06's band edges", "program": "VASP 6.6.1, with our DFT code for the band edges and the permittivity, and pydefect 0.10.1 for the correction", "known_error": "Where two crystals' limits differed by 0.75 eV or more, the one with the lower value had reached the higher measured carrier density in 26 of 26 p-type pairs, mostly against three oxides, and 36 of 47 n-type ones, and in wide gaps the limits can be too hopeful by 0.7 eV or more."}, "notes": ["The limits are from vacancies of Rh and O; interstitial Rh and O; the antisites O on Rh and Rh on O. Net charges are in brackets, with any spin. With its electrons paired, each is taken at its usual charges, or, if it has none, at growing charges of both signs, up to one that is too great for it, and beyond 4 only as far as its ions' full charges lead. Unpaired electrons are tried where one of those states has a level for them. A listed state needn't be the defect's stable one anywhere in the gap, and at a high charge may include carriers that the host traps beside it. The supercell has 80 atoms, and its images lie 10.4 Å apart. There, at one mean-value k-point, away from Γ, VASP relaxed 64 defect structures with PBEsol, and then, with r²SCAN, each defect's best at each charge that it held. A relaxation stops, often at its first step in the second functional, once it is predicted to gain under 4 meV more in the first or 8 meV in the second, and that gain is counted. One that runs out of steps may have up to 50 meV left. The size correction (after Kumagai and Oba) uses a static permittivity of 15.7 to 18.1 by axis.", "A limit is the Fermi level at which the first of these native defects costs nothing, and says nothing of whether a dopant dissolves or is shallow.", "The remaining notes are on the crystal's structure and ground state.", "The measured crystal that matches it was made under high pressure, and may be only metastable at normal pressure."], "caution": "The crystal's structure or ground state is in some doubt; see the notes after the results.", "structure": {"cell": {"a": 7.265, "b": 5.183, "c": 5.389}, "sites": [["Rh", "8d", 0.1063, 0.2497, 0.0308], ["O", "4c", 0, 0.5511, 0.25], ["O", "8d", 0.1512, 0.1062, 0.3872]], "relaxed_in": "r²SCAN", "starting_structure": "a measured one from the Crystallography Open Database"}, "values": {"host_band_gap_eV": 2.54, "p_type_limit_above_valence_band_eV": -0.97, "n_type_limit_below_conduction_band_eV": 0.26, "growth_for_these_limits": "the best for each doping"}, "ground_state": {"method": "r²SCAN", "program": "our DFT code", "energy_above_hull_meV_per_atom": 0, "magnetic_order": "none"}, "notes_on_the_results": {"notes": ["Aligned by the mean electrostatic potential, HSE06's valence-band top lies 1.01 eV below r²SCAN's, and its conduction-band bottom 0.59 eV above r²SCAN's, whose gap is 0.94 eV with the supercell's settings. In compounds of Rh, HSE06's gap may err either way, and the limits with it, which we haven't checked. The chemical potentials are bounded by the crystal's competing phases, calculated in our DFT code with r²SCAN at 0 K, and by O₂ at 1000 K and 1 bar, with free energies from CODATA and the NIST-JANAF tables. Any lower form of its own formula is ignored.", "p-type limit: −0.97 eV, counted from the valence-band top into the gap, and so inside the band. Only with the Fermi level there would interstitial Rh (4+, spin 1/2) cost nothing. This is in the growth that favours p-type doping most, with chemical potentials, counted from the elements at 0 K, of −0.33 eV for Rh and −1.27 eV for O, in equilibrium with solid RhO₂ from the Materials Project.", "In that growth, with the Fermi level at the valence-band top, the formation energies, in the order in which the donors would pin it, are 3.86 eV for interstitial Rh (4+, spin 1/2), 3.38 eV for interstitial Rh (3+), 2.55 eV for the O vacancy (2+), 4.88 eV for O on Rh (3+), 3.44 eV for O on Rh (2+, spin 1/2), 4.16 eV for interstitial Rh (2+, spin 1/2), 4.17 eV for Rh on O (2+, spin 1/2), 6.63 eV for Rh on O (3+), 2.27 eV for the O vacancy (+, spin 1/2), 3.99 eV for Rh on O (+, spin 1) and 4.29 eV for O on Rh (+, spin 1). Where a defect costs more at a greater charge, by these energies it never takes that charge with the Fermi level in the gap. Interstitial Rh (4+, spin 1/2) has 5 O at 1.96 to 2.37 Å and 1 Rh at 2.25 Å, and one Rh atom has moved 1.1 Å away from it.", "n-type limit: 0.26 eV, counted from the conduction-band bottom into the gap. With the Fermi level there, the Rh vacancy (3−) costs nothing. By HSE06's edges that is too near the edge to tell whether n-type doping is hindered. This is in the growth that favours n-type doping most, with chemical potentials, counted from the elements at 0 K, of 0.00 eV for Rh and −1.49 eV for O, in equilibrium with elemental Rh.", "In that growth, with the Fermi level at the conduction-band bottom, the formation energies, in the order in which the acceptors would pin it, are −0.77 eV for the Rh vacancy (3−), 0.07 eV for the Rh vacancy (2−, spin 1/2), 3.45 eV for O on Rh (3−), 4.06 eV for O on Rh (2−, spin 1/2), 4.26 eV for interstitial O (2−), 3.98 eV for Rh on O (−), 4.54 eV for interstitial O (−, spin 1/2) and 4.97 eV for O on Rh (−, spin 1). Around the Rh vacancy (3−), its 6 nearest O (at first 1.99 to 2.11 Å away) move about 0.05 Å outwards.", "Rh on O (5+) and Rh on O (4+) are left out, since each doesn't hold that charge here, and takes electrons from the valence band or from distant atoms. O on Rh (5−), O on Rh (4−), Rh on O (3−) and Rh on O (2−) are left out, since each doesn't hold that charge here, and gives electrons to the conduction band or to distant atoms. Whether a defect holds a charge was tested only in PBEsol or r²SCAN, so a state that is left out might be held with the Fermi level between r²SCAN's band edge and HSE06's. Both limits lie beyond r²SCAN's own band edges, so such a state could pin the Fermi level sooner. A hole or an electron in a wide orbital that is made of a band's own states is taken to move with that band's edge from r²SCAN to HSE06. The formation energies above include that change, which is 2.03 eV for the O vacancy (2+), 1.01 eV for the O vacancy (+, spin 1/2), 1.01 eV for interstitial Rh (4+, spin 1/2), 2.03 eV for O on Rh (3+), 4.06 eV for Rh on O (3+) and 1.01 eV for Rh on O (2+, spin 1/2). Far inside a band, a charge state that wasn't calculated can form first. So may one that the defect doesn't hold at the band's edge. Such a limit can therefore be too hopeful, by up to about 1 eV.", "The remaining notes are on the crystal's structure and ground state.", "In our tests on compounds of Rh, Ir, Pd, Pt or Au with oxygen or a halogen, so narrow a gap in r²SCAN was typically 45 to 65% narrower than HSE06's, which may itself be too wide."]}, "run_times": {"this_property": ["Our DFT code, r²SCAN single point (20 atoms, 54 k-points): 7 s on 4 vCPUs (AMD EPYC).", "Our DFT code, HSE06 single point with band energies (20 atoms, 90 k-points, bands at 4 k-points): 3.0 min on 16 vCPUs (AMD EPYC).", "Our DFT code, r²SCAN single point with band energies (20 atoms, 96 k-points, bands at 4 k-points): 13 s on 4 vCPUs (AMD EPYC).", "Our DFT code, r²SCAN DFPT Γ-point phonons, permittivity and Born charges with their ground state (20 atoms, 120 k-points, further k-points of its own for the field's response): 73 s on 16 vCPUs (AMD EPYC).", "pydefect, finite-size charge corrections, 91 runs: 2 to 3 s each on 4 vCPUs (AMD EPYC), summing to 3.1 min.", "Its runs, timed or not, include those on the perfect crystal, and any on an element, but not those behind its hull of competing phases."]}}